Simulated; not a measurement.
{"material": "amorphous In₈₁Zn₁₂Al₇ oxide", "nominal_atomic_percent": {"Al": 2.87, "In": 33.2, "O": 59.02, "Zn": 4.92}, "how_its_cells_were_made": "The learned potential PET-MAD-S 1.6 cooled 6 melts of about 100 atoms (starting temperature 3100 to 3500 K) at 70 to 610 K/ps, with its pressure corrected to DFT's, to 45% of their starting temperature, and then to 300 K in a few ps. VASP, in r²SCAN+rVV10 without spin, then relaxed each glass's atoms and volume at 0 K. Springs kept the hot anions from pairing. So fast a quench leaves more disorder than a real glass has, and the composition may really crystallise or unmix.", "cell": "Number 1 of 6. One cell's values scatter about the glass's.", "atoms_in_the_cell": {"Al": 3, "In": 33, "O": 59, "Zn": 5}, "structure": {"method": "A learned potential's quench, last relaxed in r²SCAN+rVV10 by our DFT code.", "cubic_cell_side_angstrom": 10.956, "positions_angstrom": {"Al": [[2.47, 9.35, 4.86], [0.04, 0.25, 0.33], [6.3, 8.04, 0.46]], "In": [[8.34, 1.91, 5.39], [3.32, 3.64, 2.84], [2.38, 2.2, 10.94], [0.64, 7.9, 10.0], [1.19, 8.59, 2.15], [7.89, 10.55, 1.77], [4.16, 4.98, 10.71], [2.51, 0.46, 2.72], [5.37, 9.51, 3.8], [7.98, 1.62, 10.1], [4.65, 2.32, 8.56], [3.49, 1.75, 5.57], [2.98, 10.49, 8.24], [2.41, 4.93, 7.81], [0.57, 8.21, 6.9], [0.17, 1.96, 8.26], [9.11, 7.61, 1.76], [10.05, 4.81, 10.31], [3.48, 8.4, 0.05], [9.16, 10.25, 7.5], [6.1, 10.35, 7.22], [4.65, 7.28, 7.64], [0.36, 5.87, 4.38], [8.26, 4.78, 4.05], [5.9, 2.08, 2.51], [5.42, 4.56, 5.78], [10.21, 4.97, 7.17], [0.47, 2.65, 5.22], [8.56, 7.82, 9.46], [10.08, 2.5, 2.27], [5.77, 6.26, 2.58], [7.01, 5.09, 9.02], [7.57, 7.41, 6.03]], "O": [[0.8, 6.51, 8.11], [4.69, 9.19, 8.16], [8.91, 5.75, 8.57], [1.38, 7.58, 5.06], [2.88, 9.68, 1.59], [0.93, 0.98, 9.93], [9.41, 0.86, 8.8], [2.95, 3.48, 9.32], [6.41, 5.98, 4.51], [3.67, 8.3, 4.0], [4.78, 6.81, 0.8], [7.73, 0.24, 6.28], [7.97, 8.88, 0.35], [2.29, 5.39, 3.36], [4.82, 3.03, 4.22], [3.86, 1.8, 1.74], [6.9, 6.78, 10.26], [7.66, 8.74, 7.79], [7.93, 3.01, 2.7], [8.23, 3.71, 10.43], [2.11, 2.27, 3.99], [9.26, 6.17, 5.51], [5.48, 4.28, 1.72], [10.78, 4.11, 1.13], [3.68, 0.86, 9.83], [0.93, 1.3, 1.54], [0.06, 9.48, 0.58], [2.26, 9.0, 9.45], [9.92, 6.84, 10.84], [2.63, 4.14, 0.93], [10.01, 9.28, 5.91], [9.96, 1.28, 4.14], [1.84, 7.11, 0.62], [6.36, 8.28, 2.31], [6.66, 1.07, 0.73], [6.1, 8.8, 5.62], [3.75, 5.99, 6.28], [10.28, 8.83, 8.64], [7.34, 3.65, 5.61], [5.31, 9.31, 10.81], [6.54, 0.23, 3.32], [9.84, 2.83, 6.66], [1.17, 9.99, 3.76], [4.06, 3.43, 6.86], [1.04, 4.63, 6.06], [9.38, 0.95, 0.78], [9.13, 9.36, 2.91], [0.23, 3.96, 8.82], [6.39, 0.93, 8.91], [3.64, 6.22, 9.11], [5.63, 3.81, 9.7], [7.95, 5.86, 2.18], [10.29, 4.04, 3.9], [3.64, 10.82, 4.47], [1.55, 1.58, 6.74], [10.92, 6.92, 2.61], [4.41, 0.71, 7.09], [6.35, 6.04, 7.25], [2.14, 9.56, 6.58]], "Zn": [[5.34, 0.19, 10.54], [1.22, 5.47, 1.53], [7.42, 4.21, 1.15], [10.22, 10.23, 4.25], [3.11, 6.61, 4.63]]}}, "density": {"method": "The volume that VASP's r²SCAN+rVV10 gave after the learned potential's quench.", "known_error": "It was 4% from the measured density (root mean square) in 45 oxide glasses and dense films.", "g_per_cm3": 6.49}, "thermal_conductivity": {"method": "Calculated by the harmonic theory of Allen and Feldman, in r²SCAN+rVV10 without spin, by our plane-wave PAW DFT code. That relaxed the cell's atoms again at its volume, to 0.003 eV/Å, and found its force constants by perturbation theory, at 500 eV and Γ. They were interpolated to 4×4×4 wavevectors, with the long-ranged forces of the Born charges. A mode's diffusivity sums its couplings to the others by the heat flux, and we gave that sum's delta function a Gaussian's standard deviation of 1 meV, which is four spacings of the lower half of the modes. The modes have Bose–Einstein statistics, and the structure is frozen at every temperature. Anharmonicity, the long free paths of sound waves, any electrons' heat and a film's interfaces are left out.", "known_error": "It usually reads low, and it failed its check on films. For about 55 bulk oxide glasses at room temperature, it gave a median 0.8 of the measured value, and 0.65 to 1.1 for eight in ten. About a quarter of those were measured as diffusivities, which we multiplied by our own heat capacities. For 19 oxide and nitride films the median was 0.8 too, but that range was 0.5 to 1.6, and it predicted the changes between one laboratory's films no better than assuming none. In–Zn and In–Ga–Zn oxides read 0.45 to 0.75, and no oxide of Hf or Zr could be checked. Other temperatures are nearly unchecked, and the cold values can be much lower still, as Si₃N₄'s was at 100 K.", "at_300_k_w_per_m_k": 0.763, "along_x_y_and_z_at_300_k_w_per_m_k": [0.781, 0.74, 0.768], "by_temperature_w_per_m_k": {"100 K": 0.44, "150 K": 0.572, "200 K": 0.661, "250 K": 0.722, "300 K": 0.763, "400 K": 0.812, "500 K": 0.838, "600 K": 0.853}}, "dielectric_response": {"method": "Perturbation theory in r²SCAN+rVV10 by our DFT code, on a shifted 2×2×2 mesh, with the ions' part from the harmonic modes at Γ. One soft mode can dominate that part in a cell.", "known_error": "These weren't themselves checked against measurements. In 356 oxide cells both constants were a median 2% above those of a method in VASP, whose static constant erred by about 25% against measured oxides. That one was 1.6 to 1.8 times too high for five of nine films with much La or Zr, and only 0.4 to 0.6 of the four highest measured constants, those of Nb₂O₅, SrTa₂O₆, LaLuO₃ and a bismuth borate.", "electronic_dielectric_constant": 4.37, "static_dielectric_constant": 14.9, "mean_born_charges_e": {"Al": 2.8, "In": 3.22, "O": -2.12, "Zn": 2.14}}, "notes_on_the_results": {"remarks": ["3 of the 6 melts showed Bragg peaks at first, and ended amorphous only when cooled again, faster."]}, "run_times": ["r²SCAN+rVV10 relaxation, perturbation theory with a field and Allen–Feldman sums in our DFT code (100 atoms): 681 s on 16 vCPUs (AMD EPYC)."]}